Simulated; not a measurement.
{"material": "amorphous SiO₂/largely crystalline HfO₂ with an oxide layer of 75% Sn and 25% Lu", "family": "dipole layers between amorphous silica and largely crystalline hafnia", "design": {"dopant": "Lu", "codopant": "Sn", "share": 75}, "added_cations_1e14_per_cm2": {"Lu": 1.81, "Sn": 5.44}, "method": "Learned potentials made this structure. NEP89 quenched the two films, and PET-MAD relaxed them, and then, with every mass set to 25 u, melted the middle of the stack at 5000 K, held it at 3200 K for 4.5 ps, cooled it to 1400 K in 9 ps and then to 100 K, and relaxed it. r²SCAN at 500 eV (PAW, Γ point, dipole correction) then relaxed it for up to 12 steps, towards 0.12 eV/Å. Atoms tagged 0 stayed where the potentials put them, and those tagged 2 moved as one body. The undoped stacks' and crystalline oxides' values were calculated beforehand in the DFT code, with the same PAW files. A threshold shift is the vacuum step of a blank, which is the same stack with a layer of HfO₂, less this stack's.", "check_against_measurements": "This method missed its check: for six elements, differences between mean shifts were 0.32 V off, where 0.25 was allowed and predicting no change gives 0.44. That supports a large change's direction, and not its size. The other quantities are unchecked. No measured shift was compared for Lu. No measured shift was compared for Sn.", "limits": "There is no silicon channel, gate metal or fixed charge, and the layer was put at the interface by hand. The potentials have no explicit long-range electrostatics. PET-MAD's energies favour large dipoles more than r²SCAN's do, so it probably exaggerates differences between layers. The slab's free faces can set its gap. The melt's height is fixed by an assumed volume for each oxide, which the added thickness mostly repeats.", "note": "This is one small glass. Its step scatters from glass to glass by 0.6 to 1.2 V, depending on the layer, so only the mean of many is a prediction. A state's shares are as the DFT code divides it among the atoms, and another division would give other shares.", "zero_of_the_shifts": "The blank only adds HfO₂ to HfO₂, which should shift nothing, yet its vacuum step lies 0.26 ± 0.05 V from that of the stack with no layer, for an unknown cause. So the zero of these shifts is unsure by about that much, and those from the blank were mostly more negative than the measured ones. This layer's mean shift is negative from the blank and positive from the stack with no layer, so the calculation doesn't show which way it moves a threshold.", "threshold_shift_of_all_cells_V": {"mean": -0.09, "standard_error": 0.071, "cells": 122, "mean_from_the_stack_with_no_layer": 0.162}, "r2SCAN": {"vacuum_step_hafnia_less_silica_eV": -1.831, "slab_gap_eV": 2.964, "highest_filled_state_shares": {"O": 0.95, "Si": 0.04, "Hf": 0.0, "Lu": 0.0, "Sn": 0.01}, "lowest_empty_state_shares": {"O": 0.58, "Si": 0.04, "Hf": 0.05, "Lu": 0.01, "Sn": 0.32}, "threshold_shift_V": 0.403, "largest_force_left_eV_per_angstrom": 0.074, "dopants": {"Lu": {"effective_coordination_number": 6.01, "oxygen_bond_angstrom": 2.268, "share_of_its_oxygens_on_Si": 0.08, "share_of_its_oxygens_on_Hf": 0.67}, "Sn": {"effective_coordination_number": 4.94, "oxygen_bond_angstrom": 2.036, "share_of_its_oxygens_on_Si": 0.44, "share_of_its_oxygens_on_Hf": 0.4}}, "Si_O_Si_bridges": 41, "oxygens_on_one_Si": 14, "O_O_bonds": 0}, "structure_from_the_learned_potentials": {"cell_angstrom": [10.5, 10.5, 29.0], "elements": "O Si Si Si O O O Si O O O Si Si O Si O Si Si Si O Si O O Si O O O Si Si O O O O O Si O O Si O O Si O O O O Si O O Si O O O O Si O Si O O O Si Si O O Si O O O O O O O O O O O O O O O Hf O O O Hf O O O Hf O O Hf O Hf O O O O Hf O O O Hf O O Hf O O Hf Hf Hf O O O Hf O Hf O O O O O Hf Hf Hf Hf O O O Hf Hf O O Hf O O O Hf Hf Hf O Hf O O O Lu O O O O Sn Sn O Sn O O O O Sn O O O Sn O O Sn Lu O", "tags": "00111100000110111001000110100110001110100111110011010100111110001101111012212111111212121221211121122221122121122121221212122111122212221121222111111111111111111111111", "positions_angstrom": [[3.377, 3.662, 5.806], [4.443, 4.417, 6.79], [7.224, 6.65, 9.005], [4.424, 9.222, 12.128], [7.494, 6.583, 12.861], [2.59, 5.898, 12.751], [4.053, 10.207, 8.255], [3.452, 9.07, 7.252], [10.32, 10.194, 5.62], [0.429, 7.787, 6.903], [9.6, 4.135, 7.118], [6.144, 6.562, 11.966], [4.848, 0.337, 9.467], [0.727, 4.237, 5.163], [3.42, 3.27, 16.651], [4.491, 9.882, 10.695], [2.442, 7.422, 13.393], [1.226, 7.245, 8.252], [0.24, 4.218, 8.236], [7.451, 4.201, 15.14], [5.361, 7.169, 6.735], [0.87, 9.965, 8.075], [9.397, 2.346, 5.129], [9.867, 7.438, 10.648], [0.648, 1.376, 9.929], [4.699, 8.564, 6.348], [8.078, 1.97, 10.377], [9.644, 3.925, 5.531], [10.428, 0.563, 8.75], [2.964, 8.591, 12.366], [9.068, 10.349, 9.333], [4.219, 6.012, 6.668], [7.773, 5.666, 7.762], [6.551, 6.678, 5.743], [0.765, 1.665, 11.53], [6.073, 3.646, 10.247], [9.973, 3.915, 9.593], [0.819, 9.331, 6.575], [9.918, 5.811, 17.536], [2.749, 7.837, 8.09], [1.814, 3.294, 6.009], [8.574, 7.346, 9.6], [4.756, 10.499, 13.209], [5.518, 8.041, 12.247], [6.569, 2.353, 12.54], [3.68, 4.7, 12.415], [6.019, 4.172, 6.398], [0.948, 5.666, 8.348], [7.751, 0.397, 10.094], [4.313, 1.827, 9.763], [9.992, 1.498, 7.497], [9.723, 8.504, 11.82], [1.41, 1.772, 5.599], [4.51, 3.427, 9.789], [2.364, 9.515, 6.124], [7.235, 5.285, 6.253], [3.601, 3.426, 13.422], [2.316, 1.397, 11.878], [0.637, 7.771, 9.68], [9.905, 4.328, 11.144], [7.21, 3.031, 11.228], [4.112, 3.984, 8.315], [5.928, 7.349, 8.262], [10.37, 1.303, 5.915], [6.471, 6.248, 10.412], [0.389, 3.254, 11.851], [1.483, 3.366, 7.607], [7.333, 10.19, 11.488], [6.437, 0.32, 9.132], [8.362, 4.121, 11.75], [3.548, 4.18, 10.864], [8.346, 4.826, 5.136], [1.342, 6.754, 16.358], [3.422, 5.051, 22.053], [10.421, 10.3, 22.05], [8.417, 10.021, 14.15], [6.921, 7.578, 21.863], [10.492, 3.95, 19.266], [1.677, 0.283, 14.445], [3.601, 7.212, 19.66], [5.449, 8.669, 19.532], [8.602, 1.543, 19.954], [3.25, 0.436, 18.058], [10.422, 3.577, 23.439], [2.694, 4.613, 16.031], [8.67, 2.283, 23.81], [6.96, 6.432, 18.361], [1.671, 0.914, 22.333], [6.004, 9.112, 16.473], [5.171, 7.536, 23.818], [3.422, 3.576, 23.436], [8.596, 1.844, 16.718], [5.173, 0.913, 22.333], [7.316, 3.506, 18.299], [1.796, 6.349, 20.214], [8.31, 8.506, 17.59], [3.42, 2.325, 21.85], [6.862, 2.76, 16.268], [5.03, 0.819, 20.13], [1.675, 4.724, 23.87], [3.421, 10.298, 22.047], [8.671, 6.169, 22.35], [1.671, 2.283, 23.804], [5.011, 3.53, 16.874], [3.385, 6.708, 16.448], [8.672, 9.98, 23.867], [10.422, 5.053, 22.057], [7.334, 7.869, 19.817], [10.42, 8.833, 23.446], [9.615, 2.405, 18.396], [0.356, 8.144, 18.774], [5.172, 2.282, 23.805], [10.414, 2.328, 21.852], [10.45, 5.874, 19.514], [5.172, 4.722, 23.869], [10.48, 9.82, 19.795], [10.412, 7.58, 21.864], [8.669, 7.537, 23.825], [2.758, 2.977, 18.103], [6.92, 2.326, 21.85], [3.461, 7.468, 14.657], [8.671, 0.916, 22.336], [6.642, 2.059, 19.629], [5.174, 6.165, 22.347], [6.923, 3.575, 23.438], [8.627, 9.322, 20.155], [3.199, 1.966, 15.69], [5.224, 6.173, 20.236], [4.961, 9.918, 18.061], [3.422, 8.832, 23.442], [6.924, 5.052, 22.055], [1.673, 9.978, 23.864], [0.617, 4.729, 16.202], [5.17, 9.978, 23.865], [1.669, 7.537, 23.817], [8.673, 4.724, 23.871], [5.536, 4.944, 18.5], [3.3, 1.838, 19.635], [6.922, 8.831, 23.445], [10.31, 9.566, 15.879], [1.672, 6.166, 22.347], [6.922, 10.298, 22.05], [3.419, 7.576, 21.862], [3.538, 8.218, 17.838], [1.438, 0.769, 16.532], [3.65, 5.689, 18.338], [8.537, 7.005, 15.43], [0.49, 2.798, 16.721], [10.47, 0.538, 18.236], [10.148, 7.796, 16.825], [6.904, 7.315, 16.561], [6.552, 1.165, 15.11], [6.892, 0.516, 13.226], [5.155, 5.411, 12.536], [10.132, 5.916, 11.33], [1.658, 0.761, 20.257], [5.031, 3.342, 19.66], [10.376, 9.554, 13.458], [8.681, 6.347, 20.272], [6.375, 0.923, 17.9], [10.255, 4.835, 14.48], [8.468, 5.456, 14.057], [10.26, 0.745, 12.399], [5.365, 6.096, 16.403], [3.122, 1.475, 13.655], [8.039, 10.336, 16.279], [0.934, 7.862, 13.802]]}, "structure_after_r2SCAN": {"cell_angstrom": [10.5, 10.5, 29.0], "elements": "O Si Si Si O O O Si O O O Si Si O Si O Si Si Si O Si O O Si O O O Si Si O O O O O Si O O Si O O Si O O O O Si O O Si O O O O Si O Si O O O Si Si O O Si O O O O O O O O O O O O O O O Hf O O O Hf O O O Hf O O Hf O Hf O O O O Hf O O O Hf O O Hf O O Hf Hf Hf O O O Hf O Hf O O O O O Hf Hf Hf Hf O O O Hf Hf O O Hf O O O Hf Hf Hf O Hf O O O Lu O O O O Sn Sn O Sn O O O O Sn O O O Sn O O Sn Lu O", "tags": "00111100000110111001000110100110001110100111110011010100111110001101111012212111111212121221211121122221122121122121221212122111122212221121222111111111111111111111111", "positions_angstrom": [[3.377, 3.662, 5.806], [4.443, 4.417, 6.79], [7.218, 6.627, 8.998], [4.452, 9.093, 12.05], [7.524, 6.466, 12.851], [2.649, 5.767, 12.776], [4.053, 10.207, 8.255], [3.452, 9.07, 7.252], [10.32, 10.194, 5.62], [0.429, 7.787, 6.903], [9.6, 4.135, 7.118], [6.181, 6.46, 11.955], [4.881, 0.309, 9.446], [0.727, 4.237, 5.163], [3.664, 2.975, 16.523], [4.562, 9.812, 10.65], [2.489, 7.325, 13.316], [1.226, 7.245, 8.252], [0.24, 4.218, 8.236], [7.703, 3.973, 14.955], [5.361, 7.169, 6.735], [0.87, 9.965, 8.075], [9.397, 2.346, 5.129], [9.864, 7.387, 10.635], [0.641, 1.364, 9.924], [4.699, 8.564, 6.348], [8.115, 1.907, 10.363], [9.644, 3.925, 5.531], [10.428, 0.563, 8.75], [2.992, 8.443, 12.217], [9.087, 10.3, 9.292], [4.219, 6.012, 6.668], [7.773, 5.666, 7.762], [6.551, 6.678, 5.743], [0.801, 1.598, 11.52], [6.105, 3.582, 10.272], [9.96, 3.885, 9.578], [0.819, 9.331, 6.575], [10.158, 5.42, 17.321], [2.749, 7.837, 8.09], [1.814, 3.294, 6.009], [8.571, 7.307, 9.605], [4.79, 10.358, 13.138], [5.565, 7.944, 12.217], [6.633, 2.203, 12.532], [3.735, 4.591, 12.392], [6.019, 4.172, 6.398], [0.948, 5.666, 8.348], [7.77, 0.346, 10.034], [4.352, 1.794, 9.764], [9.992, 1.498, 7.497], [9.721, 8.455, 11.796], [1.41, 1.772, 5.599], [4.542, 3.393, 9.77], [2.364, 9.515, 6.124], [7.235, 5.285, 6.253], [3.665, 3.278, 13.344], [2.36, 1.3, 11.795], [0.64, 7.737, 9.691], [9.96, 4.254, 11.126], [7.236, 2.935, 11.232], [4.112, 3.984, 8.315], [5.928, 7.349, 8.262], [10.37, 1.303, 5.915], [6.484, 6.166, 10.39], [0.459, 3.196, 11.817], [1.483, 3.366, 7.607], [7.352, 10.084, 11.394], [6.459, 0.309, 9.077], [8.423, 4.007, 11.789], [3.571, 4.137, 10.832], [8.346, 4.826, 5.136], [1.543, 6.417, 16.124], [3.67, 4.435, 21.846], [10.669, 9.684, 21.843], [8.476, 9.83, 14.043], [7.169, 6.963, 21.656], [10.672, 3.552, 19.115], [1.786, 0.084, 14.291], [3.869, 6.709, 19.446], [5.691, 8.104, 19.345], [8.914, 0.976, 19.73], [3.538, 0.051, 17.819], [10.67, 2.961, 23.232], [2.93, 4.304, 15.898], [8.918, 1.668, 23.603], [7.115, 5.919, 18.049], [1.92, 0.298, 22.126], [6.212, 8.726, 16.309], [5.419, 6.92, 23.612], [3.67, 2.96, 23.229], [8.814, 1.523, 16.442], [5.421, 0.297, 22.126], [7.593, 2.992, 18.184], [2.068, 5.823, 19.962], [8.492, 8.043, 17.451], [3.668, 1.709, 21.643], [7.131, 2.508, 16.038], [5.263, 0.246, 19.917], [1.924, 4.108, 23.663], [3.67, 9.682, 21.84], [8.92, 5.553, 22.143], [1.919, 1.667, 23.597], [5.275, 3.22, 16.723], [3.644, 6.401, 16.188], [8.92, 9.364, 23.66], [10.67, 4.437, 21.85], [7.598, 7.341, 19.581], [10.669, 8.217, 23.239], [9.798, 2.072, 18.158], [0.558, 7.82, 18.542], [5.42, 1.666, 23.598], [10.662, 1.713, 21.645], [10.688, 5.474, 19.288], [5.42, 4.107, 23.662], [10.631, 9.502, 19.536], [10.661, 6.964, 21.657], [8.917, 6.921, 23.618], [3.037, 2.602, 17.977], [7.168, 1.711, 21.644], [3.499, 7.501, 14.569], [8.919, 0.3, 22.129], [6.932, 1.468, 19.467], [5.422, 5.549, 22.14], [7.171, 2.96, 23.231], [8.846, 8.791, 20.007], [3.415, 1.691, 15.545], [5.472, 5.612, 20.075], [5.195, 9.438, 17.924], [3.67, 8.216, 23.235], [7.172, 4.436, 21.848], [1.921, 9.363, 23.657], [0.838, 4.428, 15.933], [5.419, 9.362, 23.658], [1.917, 6.921, 23.61], [8.922, 4.109, 23.664], [5.814, 4.386, 18.47], [3.554, 1.342, 19.437], [7.17, 8.215, 23.238], [10.42, 9.28, 15.714], [1.92, 5.55, 22.14], [7.171, 9.682, 21.843], [3.668, 6.96, 21.655], [3.739, 7.803, 17.691], [1.666, 0.478, 16.375], [4.06, 5.29, 18.055], [8.796, 6.72, 15.226], [0.706, 2.519, 16.563], [10.687, 0.223, 17.985], [10.351, 7.453, 16.593], [7.102, 6.914, 16.3], [6.612, 0.902, 15.038], [6.95, 0.329, 13.151], [5.203, 5.3, 12.517], [10.109, 5.853, 11.35], [1.915, 0.203, 20.038], [5.314, 2.755, 19.547], [10.451, 9.441, 13.412], [8.884, 5.804, 20.043], [6.727, 0.34, 17.801], [10.434, 4.579, 14.24], [8.658, 5.235, 13.791], [10.313, 0.682, 12.408], [5.535, 5.918, 15.764], [3.236, 1.312, 13.526], [8.178, 9.982, 16.189], [0.962, 7.707, 13.669]]}, "run_times": ["melt and quench of 2 cells with the learned potential PET-MAD, 64 runs (167 atoms): 2,305 to 6,877 s each on 4 vCPUs (AMD EPYC, Intel Xeon).", "r²SCAN relaxation, 128 runs (167 atoms): 154 to 1,148 s each on 16 vCPUs (AMD EPYC, Intel Xeon).", "HSE06 single point, 4 runs (167 atoms): 559 to 958 s each on 16 vCPUs (AMD EPYC, Intel Xeon)."]}